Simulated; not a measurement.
{"material": "amorphous Sc₀.₆Ti₀.₄O₁.₇ on monolayer MoS₂", "family": "amorphous insulators on monolayer channels", "design": {"channel": "MoS2", "host": "Sc", "guest": "Ti", "share": 0.4, "nitrogen": 0}, "what": "one cell of amorphous Sc₀.₆Ti₀.₄O₁.₇", "formula": "Sc24Ti16O68", "method": "Quenched from the melt with the learned potential PET-MAD, which also gave the vibrations, and relaxed with its cell in r²SCAN (our DFT code). The gap with vibrations is from one snapshot, so its difference from the gap at rest is noisy. A gap is at Γ. It passes over one filled level for every 20 anions, and up to as many empty ones that are spread over fewer than ten atoms. The optical permittivity is from r²SCAN in VASP.", "check_against_measurements": {"summary": "This method failed its check, against 20 barriers for holes by photoemission on MoS₂ and WS₂ of one or more layers. A change of insulator was 1.31 eV off (root mean square), where 0.5 was allowed and predicting no change gives 1.28. The values were 1.0 eV off, and the worst, one each of TiO₂ and ZnO, 2.5 eV. Three changes of channel on silica were 0.95 eV off, against 0.57. Six conduction edges by internal photoemission were from 0.4 eV too low to 1.4 eV too high. These figures are from before hydrogen was tethered to the anions in the melt. The channel's gap, which the barrier for electrons subtracts, is unchecked, as are the density, the permittivity and the bonds.", "properties": {}}, "caveats": ["By our own rule, a cell is partly crystallised if its cations' strongest Bragg peak is over half a perfect crystal's. Glassy ones have 0.15 to 0.4 of it, and some lie between.", "The hybrid's gaps of these glasses can miss those of real films by about 2 eV either way. Silica's is 9.9 eV against a measured 8.9 (Afanas'ev and Stesmans, 2000)."], "quench_ps": 14.1, "partly_crystallised": false, "density_g_cm3": 3.502, "optical_permittivity_zz": 4.155, "gap_ev": {"r2scan": 3.738, "hse06": 4.975, "dielectric_dependent_pbe0": 5.654, "dielectric_dependent_pbe0_with_vibrations": 5.38}, "cations": {"Sc": {"anions_around": 5.958, "median_bond_angstrom": 2.118}, "Ti": {"anions_around": 5.25, "median_bond_angstrom": 1.912}}, "largest_force_left_ev_angstrom": 0.042, "structure_from_learned_potential": {"lattice_angstrom": [[11.194, 0.0, 0.0], [0.0, 11.194, 0.0], [0.0, 0.0, 11.194]], "sites_fractional": [["Ti", 0.1267, 0.4836, 0.1127], ["O", 0.1036, 0.4226, 0.7248], ["O", 0.3774, 0.1799, 0.6146], ["Ti", 0.2595, 0.5096, 0.439], ["Sc", 0.192, 0.5153, 0.8689], ["Ti", 0.7055, 0.3283, 0.7633], ["O", 0.1449, 0.2311, 0.5527], ["Sc", 0.3617, 0.6403, 0.6794], ["Sc", 0.3905, 0.5634, 0.1563], ["O", 0.8763, 0.3945, 0.8379], ["Sc", 0.5484, 0.8163, 0.1576], ["O", 0.3339, 0.4754, 0.7661], ["O", 0.3807, 0.5785, 0.3476], ["Sc", 0.1032, 0.0722, 0.23], ["Sc", 0.921, 0.7101, 0.5822], ["Sc", 0.6598, 0.6688, 0.8653], ["Ti", 0.597, 0.8045, 0.603], ["O", 0.187, 0.3728, 0.9805], ["Sc", 0.8729, 0.2675, 0.1951], ["O", 0.5689, 0.5865, 0.2002], ["O", 0.9154, 0.7448, 0.3937], ["O", 0.9198, 0.5383, 0.5223], ["O", 0.4446, 0.1674, 0.1191], ["Ti", 0.5472, 0.9887, 0.3986], ["O", 0.036, 0.5478, 0.9599], ["O", 0.0083, 0.8618, 0.8194], ["Sc", 0.2509, 0.3196, 0.6732], ["O", 0.1344, 0.0018, 0.41], ["O", 0.5857, 0.3487, 0.2474], ["O", 0.5957, 0.4376, 0.4915], ["O", 0.5313, 0.3592, 0.7382], ["O", 0.2718, 0.2154, 0.8237], ["O", 0.6528, 0.7437, 0.0216], ["O", 0.3859, 0.9452, 0.4219], ["Ti", 0.9463, 0.458, 0.7017], ["O", 0.7293, 0.152, 0.2031], ["O", 0.5574, 0.9848, 0.2363], ["O", 0.5839, 0.9621, 0.5707], ["O", 0.7417, 0.9558, 0.3876], ["Sc", 0.6497, 0.0701, 0.7258], ["O", 0.7476, 0.7621, 0.559], ["O", 0.993, 0.1155, 0.8697], ["O", 0.7052, 0.2016, 0.8479], ["Ti", 0.5686, 0.1881, 0.2289], ["Sc", 0.3246, 0.0144, 0.0525], ["O", 0.83, 0.5974, 0.1503], ["O", 0.5714, 0.788, 0.3852], ["Ti", 0.3301, 0.0832, 0.7587], ["O", 0.7322, 0.5914, 0.3685], ["Sc", 0.1703, 0.8617, 0.7235], ["O", 0.0047, 0.7643, 0.0428], ["O", 0.9929, 0.3717, 0.0999], ["Sc", 0.8646, 0.4836, 0.9917], ["O", 0.8364, 0.6678, 0.9212], ["O", 0.4345, 0.4333, 0.0095], ["Ti", 0.6972, 0.4784, 0.2099], ["O", 0.6568, 0.215, 0.6236], ["O", 0.2652, 0.4265, 0.1956], ["O", 0.2396, 0.6094, 0.0514], ["O", 0.7985, 0.9824, 0.7615], ["O", 0.4763, 0.6357, 0.8453], ["O", 0.8225, 0.3647, 0.6337], ["Sc", 0.5564, 0.5904, 0.4073], ["O", 0.9604, 0.1262, 0.1166], ["O", 0.833, 0.9244, 0.0214], ["O", 0.4861, 0.0318, 0.7971], ["O", 0.1724, 0.7697, 0.3342], ["O", 0.3783, 0.7493, 0.2031], ["Sc", 0.5132, 0.2894, 0.5568], ["Sc", 0.3456, 0.7711, 0.3785], ["Sc", 0.8264, 0.9963, 0.1926], ["Ti", 0.1114, 0.2788, 0.4036], ["O", 0.9874, 0.2099, 0.3302], ["O", 0.1633, 0.6877, 0.8118], ["Sc", 0.2716, 0.0872, 0.4879], ["Ti", 0.0568, 0.864, 0.4006], ["O", 0.3479, 0.8097, 0.7074], ["Sc", 0.9329, 0.5695, 0.3268], ["O", 0.2792, 0.9632, 0.877], ["Sc", 0.7712, 0.4331, 0.4794], ["O", 0.0683, 0.5988, 0.212], ["O", 0.5287, 0.1559, 0.395], ["O", 0.8333, 0.4058, 0.3125], ["Sc", 0.0644, 0.2227, 0.9879], ["Ti", 0.7484, 0.8001, 0.3777], ["O", 0.9769, 0.9338, 0.2669], ["Sc", 0.4446, 0.8624, 0.8524], ["O", 0.6083, 0.811, 0.7631], ["O", 0.9402, 0.6203, 0.7369], ["O", 0.5026, 0.668, 0.5697], ["O", 0.7535, 0.3839, 0.0911], ["O", 0.1096, 0.4474, 0.3963], ["O", 0.2025, 0.1578, 0.0803], ["O", 0.2294, 0.1945, 0.3322], ["Ti", 0.8208, 0.7526, 0.0691], ["O", 0.2247, 0.0133, 0.6492], ["O", 0.3366, 0.4009, 0.5255], ["O", 0.4562, 0.8929, 0.0259], ["Sc", 0.1644, 0.7574, 0.1464], ["Ti", 0.0104, 0.7038, 0.8867], ["Sc", 0.3234, 0.2985, 0.0797], ["O", 0.2515, 0.6389, 0.5324], ["O", 0.2036, 0.9328, 0.1473], ["O", 0.6603, 0.4863, 0.8666], ["Ti", 0.9055, 0.9838, 0.8748], ["O", 0.0585, 0.824, 0.5682], ["O", 0.7477, 0.8182, 0.2094], ["Ti", 0.4876, 0.4676, 0.8588]]}, "structure_after_r2scan": {"lattice_angstrom": [[11.066, -0.022, -0.322], [-0.022, 11.219, -0.188], [-0.322, -0.188, 11.213]], "sites_fractional": [["Ti", 0.1264, 0.4764, 0.1078], ["O", 0.1058, 0.425, 0.7217], ["O", 0.3837, 0.1818, 0.6219], ["Ti", 0.261, 0.4997, 0.4328], ["Sc", 0.1945, 0.5209, 0.8736], ["Ti", 0.7114, 0.3299, 0.7594], ["O", 0.1468, 0.2306, 0.5581], ["Sc", 0.3608, 0.6389, 0.674], ["Sc", 0.389, 0.5505, 0.1545], ["O", 0.8791, 0.3913, 0.8347], ["Sc", 0.5447, 0.7995, 0.159], ["O", 0.332, 0.4811, 0.7654], ["O", 0.381, 0.5641, 0.3446], ["Sc", 0.0991, 0.0675, 0.228], ["Sc", 0.9266, 0.7083, 0.5831], ["Sc", 0.6651, 0.6732, 0.8585], ["Ti", 0.6002, 0.8099, 0.5968], ["O", 0.1703, 0.3685, 0.9655], ["Sc", 0.8667, 0.2693, 0.1888], ["O", 0.5679, 0.5964, 0.1915], ["O", 0.9166, 0.7428, 0.3948], ["O", 0.9287, 0.5369, 0.5193], ["O", 0.4442, 0.1701, 0.1141], ["Ti", 0.5463, 0.9927, 0.3928], ["O", 0.0323, 0.5474, 0.9588], ["O", 0.0043, 0.8628, 0.8301], ["Sc", 0.2589, 0.3231, 0.6784], ["O", 0.1247, 0.008, 0.4191], ["O", 0.5864, 0.363, 0.2544], ["O", 0.5998, 0.4458, 0.5013], ["O", 0.5336, 0.3653, 0.7324], ["O", 0.3062, 0.2296, 0.8394], ["O", 0.6518, 0.747, 0.0154], ["O", 0.3871, 0.9462, 0.4236], ["Ti", 0.9472, 0.4596, 0.7025], ["O", 0.72, 0.1561, 0.2061], ["O", 0.5459, 0.9761, 0.2342], ["O", 0.5896, 0.9658, 0.5687], ["O", 0.7422, 0.9584, 0.3888], ["Sc", 0.6506, 0.0741, 0.7257], ["O", 0.7499, 0.7603, 0.5564], ["O", 0.9928, 0.1117, 0.8633], ["O", 0.7092, 0.2084, 0.8481], ["Ti", 0.5641, 0.203, 0.2322], ["Sc", 0.3265, 0.0115, 0.0638], ["O", 0.8326, 0.5979, 0.152], ["O", 0.5734, 0.7867, 0.3785], ["Ti", 0.3425, 0.0885, 0.7679], ["O", 0.7311, 0.5882, 0.3663], ["Sc", 0.1667, 0.8719, 0.7372], ["O", 0.0083, 0.7639, 0.0518], ["O", 0.987, 0.371, 0.098], ["Sc", 0.8563, 0.4845, 0.9874], ["O", 0.8374, 0.6689, 0.9258], ["O", 0.4348, 0.4358, 0.9997], ["Ti", 0.7006, 0.4897, 0.2045], ["O", 0.6584, 0.2168, 0.6241], ["O", 0.2691, 0.4103, 0.1757], ["O", 0.2409, 0.6017, 0.0507], ["O", 0.7911, 0.9765, 0.7713], ["O", 0.4832, 0.6354, 0.8351], ["O", 0.8232, 0.3677, 0.6267], ["Sc", 0.5571, 0.5872, 0.4067], ["O", 0.9512, 0.1243, 0.1107], ["O", 0.8301, 0.9219, 0.0286], ["O", 0.4954, 0.0275, 0.8021], ["O", 0.1758, 0.7795, 0.3433], ["O", 0.3694, 0.7405, 0.2116], ["Sc", 0.5131, 0.2941, 0.5535], ["Sc", 0.3535, 0.7662, 0.3894], ["Sc", 0.8163, 0.9973, 0.2001], ["Ti", 0.1065, 0.2699, 0.4069], ["O", 0.9778, 0.2022, 0.3279], ["O", 0.1569, 0.6903, 0.8205], ["Sc", 0.2729, 0.0841, 0.4955], ["Ti", 0.0552, 0.8663, 0.4064], ["O", 0.3354, 0.8029, 0.7186], ["Sc", 0.9471, 0.5659, 0.3266], ["O", 0.285, 0.9746, 0.8798], ["Sc", 0.7758, 0.4349, 0.4708], ["O", 0.0827, 0.5936, 0.2164], ["O", 0.5289, 0.1615, 0.3922], ["O", 0.8409, 0.4102, 0.3063], ["Sc", 0.0519, 0.2222, 0.99], ["Ti", 0.7486, 0.8014, 0.3778], ["O", 0.9718, 0.9321, 0.2661], ["Sc", 0.4486, 0.8609, 0.8556], ["O", 0.6047, 0.8096, 0.7561], ["O", 0.9297, 0.6217, 0.7378], ["O", 0.4841, 0.6876, 0.5506], ["O", 0.746, 0.3869, 0.0869], ["O", 0.1086, 0.436, 0.3858], ["O", 0.1986, 0.155, 0.074], ["O", 0.2244, 0.1876, 0.3374], ["Ti", 0.8249, 0.7575, 0.0728], ["O", 0.2323, 0.0154, 0.6563], ["O", 0.3392, 0.3978, 0.5291], ["O", 0.4416, 0.8738, 0.0296], ["Sc", 0.1751, 0.7542, 0.1571], ["Ti", 0.0088, 0.7045, 0.8935], ["Sc", 0.3219, 0.2898, 0.0367], ["O", 0.2454, 0.6292, 0.525], ["O", 0.2037, 0.9334, 0.1533], ["O", 0.6695, 0.49, 0.8706], ["Ti", 0.9039, 0.9837, 0.886], ["O", 0.0601, 0.8286, 0.5752], ["O", 0.7451, 0.8171, 0.2106], ["Ti", 0.4939, 0.4703, 0.8557]]}, "run_times": ["r²SCAN and HSE06 on the channel in our DFT code, 2 runs (3 to 12 atoms): 8 to 30 s each on 16 vCPUs (AMD EPYC, Intel Xeon).", "melt, quench and vibrations of the glass with PET-MAD, 6 runs (108 atoms): 1,281 to 2,616 s each on 4 vCPUs (AMD EPYC, Intel Xeon).", "r²SCAN relaxation of the glass in our DFT code, 6 runs (108 atoms): 129 to 663 s each on 16 vCPUs (AMD EPYC, Intel Xeon).", "levels of the glass in our DFT code, once with HSE06 and twice with dielectric-dependent PBE0, 6 runs (108 atoms): 391 to 522 s each on 16 vCPUs (AMD EPYC, Intel Xeon).", "melt and quench of the film with PET-MAD, 16 runs (128 atoms): 1,856 to 2,106 s each on 4 vCPUs (AMD EPYC).", "relaxation of the sheet on the film with PET-MAD and D3, 16 runs (164 atoms): 491 to 1,086 s each on 4 vCPUs (AMD EPYC).", "r²SCAN+rVV10 relaxation of the stack in our DFT code, 16 runs (164 atoms): 78 to 210 s each on 16 vCPUs (AMD EPYC, Intel Xeon)."]}